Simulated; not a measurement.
{"title": "Selective deposition: MoO₂Cl₂ [dichlorodioxomolybdenum] on a layer of the inhibitor EtI [iodoethane] on bare Mo(110)", "layer": {"each_molecule_binds_by": "EtI → C₂H₅* + I*", "molecules_in_the_full_cell": 4, "molecules_per_nm2": 2.6, "note": "The layer is taken as given here, whether or not it would form and last at a process's temperature."}, "notation": "A star marks what is bound to the surface, and an inhibitor's group is written as its formula in square brackets.", "series": [{"series": "Selective deposition: MoO₂Cl₂ [dichlorodioxomolybdenum] on a layer of EtI [iodoethane] on each surface", "what_changes": "the surface"}, {"series": "Selective deposition: each precursor on a layer of EtI [iodoethane] on bare Mo(110)", "what_changes": "the precursor"}, {"series": "Selective deposition: MoO₂Cl₂ [dichlorodioxomolybdenum] on a layer of each inhibitor on bare Mo(110)", "what_changes": "the inhibitor"}], "method": {"slab": "The slab was cut from the bulk crystal, with 4 atomic layers. The lowest 2 are held at the bulk's places. Its pattern was then repeated in a wider cell. Learned potentials proposed the layer's packing. For this record DFT relaxed all but the 44 held atoms of the slab's 120 (Mo₈₈C₈H₂₀I₄), in a periodic cell of 12.96 by 13.34 Å at 117° (1.54 nm²) that is 25 Å high. Those atoms and that height are the full layer's.", "dft": "Plane-wave PAW DFT, with a cutoff of 540 eV (around which the plane waves fade out), a 2×2 mesh of k-points shifted from Γ by 0.5 and 0.5 of a step, Gaussian smearing of 0.2 eV and a dipole correction. Each gas is one molecule in a box, at the same cutoff. Structures were converged on r²SCAN+rVV10's own forces, to 0.05 eV/Å, or at worst 0.1, unless a doubt says otherwise, by our optimiser, in which a learned potential only chooses the next point. Each energy is then a single point with a search for lower electronic states, magnetic ones included. The values in optB88-vdW and rev-vdW-DF2 are such single points on r²SCAN+rVV10's structures, and not those methods' own minima or saddles.", "search": "The structures were proposed by the potential PET-MAD (PET-MAD-S 1.6, learned from r²SCAN without spin), with D3(BJ) added. For binding, the whole precursor was dropped on the layer from up to 32 starts, and the lowest were briefly annealed with the layer. A reaction's own start counts as bound too, unless the potential's way in to it has a hump that would hinder it. A lower start behind such a hump is noted, or listed as a reaction if it binds by over 1.8 eV. Each search's energies count from the lowest, in DFT, of a few forms of the layer alone, among them any lower one that it had itself made. These reactions were searched, unless a note says otherwise: the sort that is fastest on the clean face and up to two others, at the roomiest places that the layer leaves, and the likeliest of a few sorts of attack on the inhibitor. For each, the precursor was lowered into the layer from up to 32 starts, held with its bonds half made, and annealed. The lowest structures were climbed to saddles, or scanned along those bonds. Where the top was low, the precursor was also drawn back out by stages, to look for a higher point on its way in. DFT then converged the best path's top and its products, but didn't follow the path between them. A saddle has a negative curvature in DFT along the reacting bonds, and may have soft unstable motions besides. Where none was reached, the top is a structure that springs held, without the springs' energy, which can lie above or below the true saddle. Where the way in has a top too, the values are for the one whose free energy at 500 K is estimated to be higher, and each rate takes whichever is higher by its own method and temperature. A second learned potential also annealed some of the best structures, and its structure is used where DFT found that clearly lower. A lower pose or path, or another reaction altogether, may exist.", "states": "All of these are r²SCAN+rVV10's, unless a key names another method. An atom's number is its place in the cell, and a bonded neighbour is any atom within about 1.3 times the sum of the covalent radii, which at a saddle can be a mere contact. Energies count from the surface before the step, with any arriving gas far away. The dipole is the whole cell's, and is positive where its positive end is on top. The room above a site is the mean distance to the inhibitors' nearest heavy atom from points 1.5, 3 and 4.5 Å above it, each counted up to 6 Å. Positions are those of the precursor and the atoms that hold it, with the vacuum along +z.", "rates": "Rates are by transition-state theory, from each named method's energies on r²SCAN+rVV10's structures, with a value for each temperature. The spread is the range of the methods' logarithms. rev-vdW-DF2 and optB88-vdW are close kin, so their agreement shows little. Gases are ideal, with their translation, rigid rotation, symmetry number and spin. Vibrations from the clean face are r²SCAN+rVV10's harmonic ones for the same sort of state without the inhibitor, so they leave out any entropy that crowding takes. Estimated vibrations come from a rule of ours, which turns a gas's rigid motions into soft vibrations and is fitted to calculated ones, so their prefactors are only typical ones. On 919 calculated states, most of them outside that fit, it misses the free energy's thermal part by 12% on average (about 13-fold in a rate at 280 °C), and by far more with bulky ligands, so it's shifted to match a like calculated state where there is one. Every site is taken to cover 0.2 nm², to match the calculated one, to ignore its neighbours and to trap each molecule that strikes it while it's empty. Desorption follows from that by detailed balance. “At once” marks a constant over kT/h, about 10¹³ s⁻¹, where this theory fails and no spread is given. A reaction's rate is how fast an unreacted site is converted for good, if that were its only reaction. A product can fall back until its by-product leaves, or until a further step uses it up, which is assumed to take a second. Only the time that a site spends unreacted is counted, so a rate can exceed that step's. A reaction with no barrier, whose product lies below the bound molecule, is taken straight from the gas, with no wait as that molecule, so its rate is an upper limit. The rate includes the wait for a molecule, so it can't exceed the collisions, and methods that all reach that limit may still differ on the barrier. Tunnelling, other conformers and a weakly bound molecule's free gliding are left out, so the spread isn't the whole error. These are single steps on an ideal face, and not rates of growth."}, "known_errors": ["This method's transition states missed our check against measurements: r²SCAN+rVV10 put 18 of 19, mostly of small molecules on silicon and metals, lower against the gas than experiments do, and was off by 0.38 eV on average (76% of their mean size, or 3.7 decades in a rate at 250 °C), and rev-vdW-DF2 by 0.30 eV (59%). A second check judged r²SCAN+rVV10's mean errors by pass marks that we fixed beforehand. Its measurements are mostly of small molecules, and its desorptions mostly of weakly bound ones, near 200 K. The 55 free-energy barriers to desorption from metals were 22% off, mostly too high, which passes, but is no better than guessing one value for all (rev-vdW-DF2 was 30% off, mostly too low, and misses). Without Au and Ag r²SCAN+rVV10's error is 32%, which would miss. The 31 on bare oxides and graphite were 18% off, which passes (rev-vdW-DF2 was 29% off, and misses). The 20 prefactors of desorption were 1.5 decades off, mostly too high, which only just passes, but is no better than guessing one value for all. The 16 free-energy barriers to a first reaction on metals were 26% off, mostly too low, which misses (rev-vdW-DF2 was 26% off, mostly too low, and misses). The 14 free-energy barriers to a layer's decomposition on metals were 51% off, mostly too high, which misses, and is no better than guessing one value for all (rev-vdW-DF2 was 50% off, and misses). The worst was four times too high, in a perfect layer that left its fragments no free site, and 3 more layers gave no value. The 10 chances that a precursor reacts at a collision were 4.2 decades off, too high in 8, which misses, and is no better than guessing one value for all (rev-vdW-DF2 was 4.0 decades off, too high in 8, and misses). About half of those references are our estimates from the dose that saturates a face, whereas the calculation is for its best site. The 12 chances that H₂ or CH₄ reacts at a collision with a metal were 1.6 decades off, too high in 12, which passes (rev-vdW-DF2 was 1.0 decades off, too high in 10, and passes). The 43 full layers' densities were 27% off, which misses. On metals the outcome was right for 42 of 43 molecules that react on heating, and 18 of 27 that leave whole, which misses. Another 5 of its slowest cases hadn't ended. No rate was checked for a precursor of Mo, Ru or Hf, on a native oxide, or for any precursor on a layer.", "The layer is one packing in a small periodic cell, on an ideal slab, and a missing molecule repeats in every cell. A real layer has a range of gaps, and boundaries and dirt, and can spread aside to make room. A co-reactant can also change it, as by hydrolysing a silane's remaining ligands. So these numbers don't say whether a real film grows. No barrier in a layer has been checked against a measurement.", "Forty cases on layers were searched again, from another seed and with twice the effort. In r²SCAN+rVV10, 76 bound states moved by 0.06 eV on average (5% of the binding), and three were lower by 0.2 to 0.9 eV. 126 reactions' tops moved by 0.15 eV (13% of their mean distance from the gas's level): 12 were lower by 0.2 to 1.3 eV, and 14 higher by 0.2 to 1.0. So the fastest rate at 250 °C moved over a hundredfold on 17 of 75 faces. Both searches share their potentials and their rules for sites, and can miss the same path.", "Outside the rates, energies are electronic ones, extrapolated to no smearing, with no zero-point, thermal or entropy terms and no spin–orbit coupling. They hold for this slab and coverage, and the slab's size wasn't varied for this case.", "These are calculated steps on ideal slabs, and no forecast of whether or where a film grows, even where the methods agree. A rule that we built on such steps called 22 of 50 published cases of selective deposition rightly (44%), where always saying “no selectivity” gets 25."], "on_the_full_layer": {"the_layer_alone": {"room_above_the_roomiest_site_Å": 2.4, "work_function_eV": 3.45, "dipole_e_Å": 1.18}, "binding": {"doubts": ["Some of these results are doubtful; see the notes after them."], "value": {"quantity": "adsorption energy of the whole precursor, which is negative where it binds", "eV": {"r²SCAN+rVV10": -2.76, "optB88-vdW": -2.54, "rev-vdW-DF2": -2.45}, "agreement": "The slab's 3 methods with dispersion agree on the sign, and span 0.31 eV, or 11% of r²SCAN+rVV10's value."}, "held_by": "bonding of its Mo to the face's Mo, bonding of its O to the face's Mo, bonding of its Cl to the face's Mo and bonding of its Mo to an inhibitor's I", "shortest_distances_Å": {"its Mo to the face's Mo": 2.67}, "height_of_its_Mo_above_the_undisturbed_layer's_highest_heavy_atom_Å": -0.5, "bader_charge_of_the_bound_molecule_e": -1.92, "notes_on_the_results": {"doubts": ["The search moved inhibitors by up to 2.9 Å across the face, and the energies include that. No barrier to those moves was calculated, so the layer may block more than this shows."]}}, "reactions": [{"sort": "scission of its Mo–Cl bond", "equation": "MoO₂Cl₂ → MoO₂Cl* + Cl*"}], "not_searched": ["No further reaction was searched, since in the learned potential the precursor reacts freely with the face itself."], "rates": {"celsius": [250, 400, 550], "gas_pressure_Pa": 10, "log10_collisions_with_a_site_per_second": [4.2, 4.2, 4.1], "the_whole_molecule": {"vibrations": "estimated", "entropy_of_adsorption_J_per_mol_K_at_400_C_and_1_bar": -196, "desorption": {"log10_prefactor_per_second_at_400_C": 18.2, "arrhenius_activation_energy_eV_at_400_C": {"r²SCAN+rVV10": 2.65, "rev-vdW-DF2": 2.34, "optB88-vdW": 2.43}, "log10_rate_constant_per_second": {"r²SCAN+rVV10": [-7.4, -1.7, 1.9], "rev-vdW-DF2": [-4.4, 0.7, 3.9], "optB88-vdW": [-5.3, 0.0, 3.3], "spread": [3.0, 2.4, 2.0]}}, "log10_share_of_sites_taken_if_it_did_not_react": {"r²SCAN+rVV10": [0.0, 0.0, 0.0], "rev-vdW-DF2": [0.0, 0.0, -0.2], "optB88-vdW": [0.0, 0.0, -0.1], "spread": [0.0, 0.0, 0.2]}}, "reactions": [{"equation": "MoO₂Cl₂ → MoO₂Cl* + Cl*"}]}}, "on_the_layer_with_one_molecule_missing": {"the_layer_alone": {"room_above_the_roomiest_site_Å": 4.3, "work_function_eV": 3.54, "dipole_e_Å": 1.11}, "binding": {"value": {"quantity": "adsorption energy of the whole precursor, which is negative where it binds", "eV": {"r²SCAN+rVV10": -3.75, "optB88-vdW": -3.33, "rev-vdW-DF2": -3.3}, "agreement": "The slab's 3 methods with dispersion agree on the sign, and span 0.45 eV, or 12% of r²SCAN+rVV10's value."}, "held_by": "bonding of its Mo to the face's Mo, bonding of its O to the face's Mo and bonding of its Cl to the face's Mo", "shortest_distances_Å": {"its O to the face's Mo": 2.03, "its Mo to the face's Mo": 2.57}, "height_of_its_Mo_above_the_undisturbed_layer's_highest_heavy_atom_Å": -0.3, "bader_charge_of_the_bound_molecule_e": -1.59, "notes": ["optB88-vdW's values are less sure, since the program warned of the bound precursor (density in vacuum).", "rev-vdW-DF2's values are less sure, since the program warned of the bound precursor (density in vacuum)."]}, "reactions": [{"sort": "scission of its Mo–Cl bond", "equation": "MoO₂Cl₂ → MoO₂Cl* + Cl*", "outcome": "The learned potential found no barrier to the change of bonds, and DFT didn't test that.", "doubts": ["Some of these results are doubtful; see the notes after them."], "values": [{"quantity": "reaction energy with all the products on the surface, from the layer and the gas apart", "eV": {"r²SCAN+rVV10": -5.0, "optB88-vdW": -4.52, "rev-vdW-DF2": -4.48}, "agreement": "The slab's 3 methods with dispersion agree on the sign, and span 0.52 eV, or 10% of r²SCAN+rVV10's value."}], "states": [{"state": "the products on the surface", "energy_eV": -5.0, "lengths_Å": {"Mo113–Cl116": 3.96, "Cl116–Mo81": 3.84}, "height_of_its_Mo_above_the_undisturbed_layer's_highest_heavy_atom_Å": -0.4, "bonded_neighbours_Å": {"Mo81": "11 Mo at 2.52 to 3.19", "Mo113": "O114 1.82, O115 1.82, Cl117 2.30, Mo81 2.52, Mo86 2.85, Mo82 2.86", "Cl116": "Mo85 2.50, Mo80 2.52, Mo74 2.59"}, "bader_charges_e": {"Mo81": 0.03, "Mo113": 1.49, "Cl116": -0.64}, "work_function_eV": 3.94, "dipole_e_Å": 0.77}], "positions_Å": {"the products on the surface": "Mo74 0.74 5.38 12.76; Mo80 3.09 3.28 12.63; Mo81 2.70 0.56 12.60; Mo82 2.38 -2.15 12.75; Mo85 0.32 2.65 12.58; Mo86 0.00 0.00 12.76; Mo113 1.92 -0.27 14.85; O114 2.33 -2.04 14.77; O115 0.12 -0.05 14.79; Cl116 1.49 3.65 14.54; Cl117 2.99 1.02 16.42"}, "notes_on_the_results": {"doubts": ["The search moved inhibitors by up to 5.1 Å across the face, and the energies include that. No barrier to those moves was calculated, so the layer may block more than this shows."]}}, {"sort": "the reaction of a pose as DFT relaxed it", "equation": "MoO₂Cl₂ → its products* (Mo–Cl parted)", "outcome": "A pose that the learned potential had reached from the gas, with springs keeping the precursor whole, reacted as DFT relaxed it. No barrier before that pose was searched for.", "doubts": ["Some of these results are doubtful; see the notes after them."], "values": [{"quantity": "reaction energy with all the products on the surface, from the layer and the gas apart", "eV": {"r²SCAN+rVV10": -4.41, "optB88-vdW": -3.99, "rev-vdW-DF2": -3.99}, "agreement": "The slab's 3 methods with dispersion agree on the sign, and span 0.42 eV, or 10% of r²SCAN+rVV10's value."}], "states": [{"state": "the products on the surface", "energy_eV": -4.41, "height_of_its_Mo_above_the_undisturbed_layer's_highest_heavy_atom_Å": -0.3, "bonded_neighbours_Å": {"Mo113": "O115 1.70, O114 1.87, Cl116 2.36, Mo78 2.65, Mo82 2.94, Mo83 3.00, Mo77 3.17"}, "bader_charges_e": {"Mo113": 1.58}, "work_function_eV": 3.94, "dipole_e_Å": 0.77}], "notes_on_the_results": {"doubts": ["The search moved inhibitors by up to 1.6 Å across the face, and the energies include that. No barrier to those moves was calculated, so the layer may block more than this shows."]}}], "not_searched": ["No further reaction was searched, since in the learned potential the precursor reacts freely with the face itself."], "note_on_the_rates": "The bound precursor hardly leaves at these temperatures, so its metal is taken up however slowly it then reacts.", "rates": {"celsius": [250, 400, 550], "gas_pressure_Pa": 10, "log10_collisions_with_a_site_per_second": [4.2, 4.2, 4.1], "the_whole_molecule": {"vibrations": "estimated", "entropy_of_adsorption_J_per_mol_K_at_400_C_and_1_bar": -196, "desorption": {"log10_prefactor_per_second_at_400_C": 18.2, "arrhenius_activation_energy_eV_at_400_C": {"r²SCAN+rVV10": 3.63, "rev-vdW-DF2": 3.19, "optB88-vdW": 3.22}, "log10_rate_constant_per_second": {"r²SCAN+rVV10": [-16.9, -9.0, -4.1], "rev-vdW-DF2": [-12.6, -5.7, -1.4], "optB88-vdW": [-12.9, -5.9, -1.6], "spread": [4.3, 3.3, 2.7]}}, "log10_share_of_sites_taken_if_it_did_not_react": {"r²SCAN+rVV10": [0.0, 0.0, 0.0], "rev-vdW-DF2": [0.0, 0.0, 0.0], "optB88-vdW": [0.0, 0.0, 0.0], "spread": [0.0, 0.0, 0.0]}}, "reactions": [{"equation": "MoO₂Cl₂ → MoO₂Cl* + Cl*", "note": "No barrier was found on the path to its product, so its rate is an upper limit.", "vibrations": "from the clean face and estimated", "log10_chance_that_a_colliding_molecule_reacts_before_it_leaves": {"r²SCAN+rVV10": [0.0, 0.0, 0.0], "rev-vdW-DF2": [0.0, 0.0, 0.0], "optB88-vdW": [0.0, 0.0, 0.0], "spread": [0.0, 0.0, 0.0]}, "log10_rate_per_site_per_second_if_it_were_the_only_reaction": {"r²SCAN+rVV10": [4.2, 4.2, 4.1], "rev-vdW-DF2": [4.2, 4.2, 4.1], "optB88-vdW": [4.2, 4.2, 4.1], "spread": [0.0, 0.0, 0.0]}}, {"equation": "MoO₂Cl₂ → its products* (Mo–Cl parted)", "note": "No barrier was found on the path to its product, so its rate is an upper limit.", "vibrations": "estimated", "log10_rate_per_site_per_second_if_it_were_the_only_reaction": {"r²SCAN+rVV10": [4.2, 4.2, 4.1], "rev-vdW-DF2": [4.2, 4.2, 4.1], "optB88-vdW": [4.2, 4.2, 4.1], "spread": [0.0, 0.0, 0.0]}}]}}, "run_times": ["annealing of the layer with the learned potential PET-MAD and D3(BJ), 2 runs (112 to 120 atoms): 295 to 356 s each on 16 vCPUs (AMD EPYC, Intel Xeon).", "search for the precursor's poses on the layer with the learned potential PET-MAD and D3(BJ), 2 runs (117 to 125 atoms): 348 to 635 s each on 16 vCPUs (AMD EPYC, Intel Xeon).", "search for the precursor's reaction in the layer with the learned potential PET-MAD and D3(BJ), 2 runs (117 to 125 atoms): 1,682 to 3,039 s each on 16 vCPUs (AMD EPYC, Intel Xeon).", "r²SCAN+rVV10 relaxation of a molecule in the DFT code, with the learned potential PET-MAD choosing the steps (5 atoms): 22 s on 8 vCPUs (AMD EPYC).", "r²SCAN+rVV10 single point of a molecule in the DFT code, with a search for lower electronic states (5 atoms): 33 s on 8 vCPUs (AMD EPYC).", "r²SCAN+rVV10 relaxation, with the learned potential PET-MAD choosing the steps, 11 runs (112 to 125 atoms): 68 to 820 s each on 16 vCPUs (AMD EPYC, Intel Xeon).", "anneals by molecular dynamics, and relaxations with a learned potential, and not DFT, 4 runs (117 to 125 atoms): 147 to 187 s each on one shared H100.", "r²SCAN+rVV10 single point, with a search for lower electronic states, 8 runs (112 to 125 atoms): 967 to 4,150 s each on 16 vCPUs (AMD EPYC, Intel Xeon).", "r²SCAN+rVV10 search for a saddle in the DFT code, with the learned potential PET-MAD choosing the steps, 2 runs (125 atoms): 1,645 to 5,582 s each on 16 vCPUs (Intel Xeon).", "rev-vdW-DF2 single point, with a search for lower electronic states, 8 runs (112 to 125 atoms): 407 to 1,492 s each on 16 vCPUs (AMD EPYC, Intel Xeon).", "optB88-vdW single point, with a search for lower electronic states, 8 runs (112 to 125 atoms): 439 to 2,287 s each on 16 vCPUs (AMD EPYC, Intel Xeon).", "rev-vdW-DF2 single point of a molecule in the DFT code, with a search for lower electronic states (5 atoms): 16 s on 8 vCPUs (AMD EPYC).", "optB88-vdW single point of a molecule in the DFT code, with a search for lower electronic states (5 atoms): 15 s on 8 vCPUs (AMD EPYC)."]}